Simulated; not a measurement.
{"formula": "CaAgBi", "space_group": "P6_3mc", "property": "Bader charges", "method": {"name": "r²SCAN+rVV10, with Bader's analysis of the density", "program": "our DFT code", "known_error": "In our tests on over 100 crystals, our DFT code's and VASP's mean charges of an element differed by 0.01 e in the median, and by about 0.3 e at most, in perchlorates, where our DFT code's match a calculation with all the electrons."}, "notes": ["A Bader charge is not an oxidation state: in a salt it's usually smaller, and in an alloy it also counts how the atoms share the space.", "Our own script averages the atoms' charges, and gives any maximum of the density on a bond between two like atoms of a non-metal or metalloid to those atoms.", "The values leave out spin–orbit coupling."], "caution": "The crystal's structure or ground state is in some doubt; see the notes after the results.", "structure": {"cell": {"a": 4.826, "c": 7.762}, "sites": [["Ca", "2a", 0, 0, 0], ["Ag", "2b", "1/3", "2/3", 0.1833], ["Bi", "2b", "1/3", "2/3", 0.7842]], "relaxed_in": "r²SCAN+rVV10", "starting_structure": "a calculated one from the Materials Project"}, "values": {"mean_charges_e": {"Ca": 1.4, "Ag": -0.45, "Bi": -0.95}, "mean_basin_volumes_Å3": {"Ca": 14.9, "Ag": 25.3, "Bi": 38.0}}, "ground_state": {"method": "r²SCAN+rVV10", "program": "our DFT code", "energy_above_hull_meV_per_atom": 0, "magnetic_order": "none"}, "notes_on_the_results": {"notes": ["The remaining notes are on the crystal's structure and ground state.", "In r²SCAN+rVV10, a gap as narrow as this crystal's is often half the real one, or less."]}, "run_times": {"this_property": ["Our DFT code, r²SCAN+rVV10 single point with Bader charges (6 atoms, 320 k-points): 8 s on 4 vCPUs (AMD EPYC)."]}}